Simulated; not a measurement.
{"formula": "BaV8O21", "space_group": "P-1", "property": "point defect", "of": {"defect": "interstitial H"}, "method": {"name": "DD-RSH-CAM supercell at one k-point, with the atoms held where r²SCAN left them after a search in PBEsol, and corrected for its size", "program": "VASP 6.6.1, with our DFT code for the band gap and the permittivities, and pydefect 0.10.1 for the correction", "known_error": "Hydrogen's levels were 0.13 eV from measured ones on average in eight semiconductors."}, "notes": ["Charges from +1 to −1 were calculated, in a supercell of 120 atoms whose images lie 9.2 Å apart. There, at one mean-value k-point, away from Γ, VASP relaxed eleven defect structures with PBEsol, and then, with r²SCAN, the best at each charge that the defect held. A relaxation stops, often at its first step in the second functional, once it is predicted to gain under 4 meV more in the first or 8 meV in the second, and that gain is counted. One that runs out of steps may have up to 50 meV left. The size correction (after Kumagai and Oba) uses a static permittivity of 13 to 31 by axis.", "But for a few atoms, the crystal's cell is nearly 2 copies of a smaller one. The smaller cell's bands and phonon branches are folded into this one's zone, so a gap may be direct, or a state or mode lie at Γ, only by that folding.", "Only its likeliest places were calculated, so a lower one may have been missed. Only the nearest neighbours are listed, so longer bonds may be left out.", "The remaining notes are on the crystal's structure and ground state.", "The gap in r²SCAN is typically 20 to 30% too narrow, by our tests."], "caution": "Some of these results are doubtful; see the notes after them.", "values": {"host_band_gap_eV": 3.68, "stable_charges": [1, 0], "transition_levels": [{"charges": "+1/0", "above_valence_band_eV": null, "below_conduction_band_eV": null}]}, "structure": {"cell": {"a": 7.108, "b": 7.745, "c": 14.863, "alpha": 89.04, "beta": 89.86, "gamma": 76.87}, "sites": [["Ba", "2i", 0.2364, 0.053, 0.689], ["V", "2i", 0.0445, 0.8197, 0.9249], ["V", "2i", 0.083, 0.6637, 0.5214], ["V", "2i", 0.0712, 0.6195, 0.7293], ["V", "2i", 0.1568, 0.3772, 0.9275], ["V", "2i", 0.3426, 0.625, 0.0725], ["V", "2i", 0.4306, 0.3813, 0.269], ["V", "2i", 0.4117, 0.3397, 0.4762], ["V", "2i", 0.4553, 0.1803, 0.0753], ["O", "1a", 0, 0, 0], ["O", "1d", 0.5, 0, 0], ["O", "2i", 0.0249, 0.9098, 0.8264], ["O", "2i", 0.0319, 0.8154, 0.4455], ["O", "2i", 0.0639, 0.7698, 0.6242], ["O", "2i", 0.0959, 0.6111, 0.0335], ["O", "2i", 0.1071, 0.5716, 0.8587], ["O", "2i", 0.1423, 0.4236, 0.4667], ["O", "2i", 0.1325, 0.4251, 0.6878], ["O", "2i", 0.1727, 0.3335, 0.2611], ["O", "2i", 0.1913, 0.2344, 0.0492], ["O", "2i", 0.1931, 0.2236, 0.8555], ["O", "2i", 0.303, 0.7777, 0.1427], ["O", "2i", 0.3086, 0.765, 0.9514], ["O", "2i", 0.321, 0.6861, 0.7428], ["O", "2i", 0.3526, 0.5862, 0.523], ["O", "2i", 0.3907, 0.5706, 0.3123], ["O", "2i", 0.3927, 0.4274, 0.1408], ["O", "2i", 0.4026, 0.3872, 0.9652], ["O", "2i", 0.4324, 0.191, 0.5536], ["O", "2i", 0.4489, 0.2289, 0.3752], ["O", "2i", 0.4837, 0.0892, 0.1734]], "relaxed_in": "r²SCAN", "starting_structure": "a calculated one from the Materials Project"}, "ground_state": {"method": "r²SCAN", "program": "our DFT code", "energy_above_hull_meV_per_atom": 9, "magnetic_order": "none"}, "notes_on_the_results": {"notes": ["VASP then ran DD-RSH-CAM on two of the defect's structures and on the perfect cell, with the atoms held. Those are the states that were stable in r²SCAN or might become so, and the hybrid hasn't tested any other charge. The valence-band top is the perfect cell's highest level, moved by r²SCAN's step from its k-point to the true top, and the gap of 3.7 eV is DD-RSH-CAM's by our DFT code. DD-RSH-CAM's share of exact exchange falls from 100% at short range to 21% at long range, which is the inverse of the crystal's electronic permittivity, and is half way between at 0.4 Å. Where a band edge is made of d levels whose shell isn't full, DD-RSH-CAM's gap can be far too wide: by 1 to 3 eV in the monoxides from MnO to NiO (Liu et al., 2020, J. Phys.: Condens. Matter 32, 015502). In our tests it is 0.7 eV too wide in TiO₂, whose shell is empty, and in LiCoO₂, whose cobalt has no moment, it is 6.5 eV where HSE06 gives 4.2.", "A carrier that is widely spread in r²SCAN isn't shown to be localised in the hybrid. In so small a cell its exchange with itself and the size correction then make its level too deep, so that isn't settled.", "As the Fermi level rises through the gap, the defect's charge goes from +1 to 0. (+1/0) isn't settled, and came out 2.53 eV above the valence-band top and 1.15 eV below the conduction-band bottom. No negative state was found to be stable in the gap.", "Counting from the valence-band top, the study from r²SCAN's energies, in HSE06's gap of 2.4 eV, has (+1/0) shallow, about 0.046 eV from the conduction-band bottom by a hydrogen-like model.", "At a charge of +1, it has 1 O at 0.98 Å. At a charge of 0, with one unpaired electron and 71% of the atoms' spin on two V and one O, it has 1 O at 0.99 Å.", "At a charge of 0, DD-RSH-CAM leaves a force of 2.6 eV/Å, net of any in the perfect cell, on an atom, so that state might gain up to some tenths of an eV by relaxing."]}, "run_times": {"this_property": ["Our DFT code, r²SCAN DFPT permittivity and Born charges with their ground state (60 atoms, 32 k-points, further k-points of its own for the field's response): 10 min on 16 vCPUs (Intel Xeon).", "Our DFT code, RPA@r²SCAN dielectric matrix at one q-point with its ground state (60 atoms, 2 k-points, 3,324 empty bands, 100 eV screening cutoff): 11 min on 16 vCPUs (Intel Xeon).", "Our DFT code, DD-RSH-CAM single point (60 atoms, 12 k-points): 11 min on 32 vCPUs (Intel Xeon).", "Our DFT code, r²SCAN single point (60 atoms, 18 k-points): 47 s on 4 vCPUs (Intel Xeon 6975P-C).", "Our DFT code, HSE06 single point (60 atoms, 12 k-points): 5.7 min on 32 vCPUs (Intel Xeon).", "Our DFT code, r²SCAN single point with band energies (60 atoms, 24 k-points, bands at 4 k-points): 18 s on 16 vCPUs (AMD EPYC).", "Our DFT code, r²SCAN DFPT Γ-point phonons, permittivity and Born charges with their ground state (60 atoms, 32 k-points, further k-points of its own for the field's response): 32 min on 16 vCPUs (AMD EPYC).", "pydefect, finite-size charge corrections, 15 runs: 2 to 4 s each on 4 vCPUs, summing to 39 s.", "Its runs, timed or not, include those on the perfect crystal, and the semilocal search for the defect's structures."]}}